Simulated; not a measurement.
{"material": "amorphous SiO₂/largely crystalline HfO₂ with an oxide layer of 75% Sn and 25% Ca", "family": "dipole layers between amorphous silica and largely crystalline hafnia", "design": {"dopant": "Ca", "codopant": "Sn", "share": 75}, "added_cations_1e14_per_cm2": {"Ca": 1.81, "Sn": 5.44}, "method": "Learned potentials made this structure. NEP89 quenched the two films, and PET-MAD relaxed them, and then, with every mass set to 25 u, melted the middle of the stack at 5000 K, held it at 3200 K for 4.5 ps, cooled it to 1400 K in 9 ps and then to 100 K, and relaxed it. r²SCAN at 500 eV (PAW, Γ point, dipole correction) then relaxed it for up to 12 steps, towards 0.12 eV/Å. Atoms tagged 0 stayed where the potentials put them, and those tagged 2 moved as one body. The undoped stacks' and crystalline oxides' values were calculated beforehand in the DFT code, with the same PAW files. A threshold shift is the vacuum step of a blank, which is the same stack with a layer of HfO₂, less this stack's.", "check_against_measurements": "This method missed its check: for six elements, differences between mean shifts were 0.32 V off, where 0.25 was allowed and predicting no change gives 0.44. That supports a large change's direction, and not its size. The other quantities are unchecked. No measured shift was compared for Ca. No measured shift was compared for Sn.", "limits": "There is no silicon channel, gate metal or fixed charge, and the layer was put at the interface by hand. The potentials have no explicit long-range electrostatics. PET-MAD's energies favour large dipoles more than r²SCAN's do, so it probably exaggerates differences between layers. The slab's free faces can set its gap. The melt's height is fixed by an assumed volume for each oxide, which the added thickness mostly repeats.", "note": "This is one small glass. Its step scatters from glass to glass by 0.6 to 1.2 V, depending on the layer, so only the mean of many is a prediction. A state's shares are as the DFT code divides it among the atoms, and another division would give other shares.", "zero_of_the_shifts": "The blank only adds HfO₂ to HfO₂, which should shift nothing, yet its vacuum step lies 0.26 ± 0.05 V from that of the stack with no layer, for an unknown cause. So the zero of these shifts is unsure by about that much, and those from the blank were mostly more negative than the measured ones. This layer's mean shift is negative from the blank and positive from the stack with no layer, so the calculation doesn't show which way it moves a threshold.", "threshold_shift_of_all_cells_V": {"mean": -0.205, "standard_error": 0.081, "cells": 120, "mean_from_the_stack_with_no_layer": 0.043}, "r2SCAN": {"vacuum_step_hafnia_less_silica_eV": -0.307, "slab_gap_eV": 2.385, "highest_filled_state_shares": {"O": 0.94, "Si": 0.0, "Hf": 0.06, "Sn": 0.0, "Ca": 0.0}, "lowest_empty_state_shares": {"O": 0.55, "Si": 0.06, "Hf": 0.01, "Sn": 0.38, "Ca": 0.0}, "threshold_shift_V": -1.285, "largest_force_left_eV_per_angstrom": 0.07, "dopants": {"Ca": {"effective_coordination_number": 5.46, "oxygen_bond_angstrom": 2.352, "share_of_its_oxygens_on_Si": 0.5, "share_of_its_oxygens_on_Hf": 0.58}, "Sn": {"effective_coordination_number": 4.9, "oxygen_bond_angstrom": 2.021, "share_of_its_oxygens_on_Si": 0.39, "share_of_its_oxygens_on_Hf": 0.61}}, "Si_O_Si_bridges": 42, "oxygens_on_one_Si": 12, "O_O_bonds": 0}, "structure_from_the_learned_potentials": {"cell_angstrom": [10.5, 10.5, 29.0], "elements": "O O O Si O O Si O O Si Si Si O O Si Si O Si O Si O Si Si Si O O Si O Si O O O Si Si O O Si O O Si O O Si O O O O O O O O O O Si O Si Si O O Si O O O O O O O O Si O O O O O O O Hf Hf Hf Hf Hf Hf O Hf O Hf O O O O Hf O Hf O O O Hf O O Hf O O O O O O Hf Hf O O O O Hf Hf O O O O O O O O O O Hf O O O O O Hf Hf Hf Hf O Hf O Hf O O O O O Hf Sn Ca Ca O Sn O Sn Sn Sn O O O O O O O O O O O O Sn", "tags": "1001000010000011101111011111001000101000010000101111001100011000011101012112222121111112122211222211221111112121212121112122212122112222121212211111111111111111111111", "positions_angstrom": [[1.979, 5.39, 10.621], [1.394, 6.51, 7.447], [8.62, 4.161, 5.189], [10.332, 4.744, 13.601], [8.257, 10.079, 8.729], [5.277, 7.773, 5.661], [3.845, 8.242, 6.229], [9.301, 0.424, 6.628], [4.8, 8.278, 10.188], [4.896, 7.31, 8.94], [1.675, 0.043, 8.815], [8.517, 4.153, 8.317], [9.757, 8.275, 7.361], [2.667, 0.768, 7.778], [8.089, 10.192, 10.364], [7.3, 1.951, 12.141], [8.188, 1.18, 11.024], [6.628, 7.547, 6.515], [4.291, 5.905, 9.533], [2.662, 0.03, 11.89], [4.144, 1.797, 9.904], [10.207, 7.322, 15.204], [4.367, 3.67, 6.232], [5.415, 8.962, 11.493], [9.238, 9.3, 11.087], [8.901, 4.464, 14.292], [7.066, 4.264, 10.616], [10.269, 5.286, 12.02], [2.022, 5.938, 6.064], [6.277, 7.185, 8.082], [1.117, 7.494, 12.002], [3.202, 4.806, 6.098], [3.911, 0.792, 6.767], [8.727, 9.536, 7.279], [6.306, 3.084, 9.701], [3.847, 7.892, 7.833], [0.675, 6.259, 11.016], [3.892, 2.138, 5.809], [4.679, 3.568, 7.821], [0.535, 7.675, 8.167], [0.061, 2.708, 6.358], [7.663, 3.494, 11.896], [7.195, 4.681, 5.86], [7.486, 8.92, 6.447], [1.434, 8.998, 8.411], [0.747, 5.16, 5.347], [0.457, 6.024, 14.469], [3.81, 9.864, 5.987], [0.109, 6.961, 9.634], [7.615, 1.608, 13.677], [6.141, 8.058, 12.593], [5.626, 1.849, 12.134], [7.202, 4.192, 7.398], [10.064, 4.243, 6.009], [6.317, 5.543, 11.204], [3.567, 5.418, 10.915], [5.148, 2.332, 8.75], [7.341, 6.294, 5.799], [0.371, 0.977, 8.614], [4.23, 2.344, 11.414], [2.126, 10.471, 10.373], [2.702, 7.331, 5.475], [9.688, 4.899, 7.46], [8.979, 2.593, 8.434], [5.714, 4.137, 5.382], [1.467, 10.082, 12.91], [4.031, 3.918, 11.372], [8.282, 4.841, 9.726], [9.943, 1.676, 7.482], [3.846, 6.275, 12.273], [5.21, 1.019, 7.763], [3.084, 1.574, 12.278], [10.008, 1.062, 23.811], [8.377, 2.057, 16.554], [1.168, 5.315, 18.266], [1.259, 3.456, 21.795], [3.011, 4.873, 22.276], [1.258, 2.21, 23.382], [8.264, 7.455, 23.386], [1.882, 10.03, 16.0], [6.511, 4.874, 22.275], [8.285, 3.369, 19.699], [6.862, 2.125, 19.127], [8.392, 9.088, 19.595], [6.152, 6.515, 16.768], [4.719, 2.866, 19.409], [5.488, 9.256, 17.868], [8.27, 8.704, 21.803], [9.518, 6.904, 16.565], [1.26, 5.983, 21.995], [10.011, 10.119, 22.288], [1.262, 8.705, 21.802], [1.252, 3.519, 19.444], [6.21, 10.134, 15.625], [10.014, 8.751, 23.765], [3.01, 8.753, 23.759], [8.26, 2.208, 23.381], [3.008, 3.506, 23.751], [3.39, 6.188, 16.58], [6.506, 5.894, 18.632], [10.009, 3.504, 23.756], [4.759, 0.735, 21.992], [9.97, 2.286, 19.243], [4.919, 6.902, 19.374], [7.908, 7.212, 19.059], [2.682, 7.965, 18.833], [4.664, 8.887, 19.64], [3.091, 6.061, 18.526], [4.762, 5.987, 21.987], [2.923, 4.804, 20.12], [6.508, 3.504, 23.746], [1.083, 10.242, 17.849], [3.008, 10.121, 22.285], [6.518, 0.879, 17.349], [3.015, 6.31, 23.804], [6.519, 4.538, 20.169], [8.262, 0.731, 21.996], [9.967, 4.77, 20.143], [4.768, 1.393, 18.094], [6.516, 9.714, 20.183], [3.01, 1.065, 23.807], [10.021, 10.129, 20.221], [1.258, 0.733, 21.998], [4.757, 3.461, 21.792], [6.509, 10.122, 22.284], [5.932, 2.59, 15.948], [6.512, 6.311, 23.803], [2.815, 2.352, 19.547], [8.266, 3.456, 21.794], [8.262, 5.984, 21.992], [9.993, 1.22, 17.452], [4.806, 4.851, 15.932], [4.758, 2.211, 23.376], [4.763, 7.457, 23.382], [10.01, 6.309, 23.808], [10.011, 4.87, 22.28], [8.377, 10.378, 18.011], [1.262, 7.456, 23.387], [8.267, 4.731, 18.146], [6.513, 8.753, 23.756], [3.073, 10.021, 20.206], [4.761, 8.709, 21.8], [6.507, 1.064, 23.805], [1.268, 9.202, 19.62], [5.757, 6.14, 13.003], [2.681, 6.982, 14.41], [4.943, 1.016, 14.399], [6.161, 4.575, 14.265], [5.369, 8.328, 16.078], [4.916, 6.788, 14.681], [7.624, 3.14, 14.992], [1.705, 2.696, 15.429], [10.388, 8.9, 12.602], [0.373, 0.918, 15.612], [0.798, 3.472, 13.826], [4.802, 4.439, 18.034], [10.311, 7.843, 19.255], [3.28, 3.912, 15.184], [9.301, 8.085, 14.033], [0.969, 2.795, 17.308], [2.921, 1.121, 15.311], [0.968, 8.352, 15.319], [3.546, 8.972, 15.554], [6.57, 9.88, 10.831], [4.109, 9.76, 12.156], [9.778, 6.12, 18.443]]}, "structure_after_r2SCAN": {"cell_angstrom": [10.5, 10.5, 29.0], "elements": "O O O Si O O Si O O Si Si Si O O Si Si O Si O Si O Si Si Si O O Si O Si O O O Si Si O O Si O O Si O O Si O O O O O O O O O O Si O Si Si O O Si O O O O O O O O Si O O O O O O O Hf Hf Hf Hf Hf Hf O Hf O Hf O O O O Hf O Hf O O O Hf O O Hf O O O O O O Hf Hf O O O O Hf Hf O O O O O O O O O O Hf O O O O O Hf Hf Hf Hf O Hf O Hf O O O O O Hf Sn Ca Ca O Sn O Sn Sn Sn O O O O O O O O O O O O Sn", "tags": "1001000010000011101111011111001000101000010000101111001100011000011101012112222121111112122211222211221111112121212121112122212122112222121212211111111111111111111111", "positions_angstrom": [[1.925, 5.464, 10.598], [1.394, 6.51, 7.447], [8.62, 4.161, 5.189], [10.286, 4.936, 13.521], [8.257, 10.079, 8.729], [5.277, 7.773, 5.661], [3.845, 8.242, 6.229], [9.301, 0.424, 6.628], [4.832, 8.308, 10.158], [4.896, 7.31, 8.94], [1.675, 0.043, 8.815], [8.517, 4.153, 8.317], [9.757, 8.275, 7.361], [2.667, 0.768, 7.778], [8.099, 10.287, 10.354], [7.322, 2.079, 12.131], [8.194, 1.273, 11.031], [6.628, 7.547, 6.515], [4.244, 5.919, 9.477], [2.681, 0.119, 11.865], [4.135, 1.82, 9.893], [10.048, 7.501, 14.984], [4.367, 3.67, 6.232], [5.431, 9.082, 11.421], [9.272, 9.425, 11.063], [8.861, 4.706, 14.219], [7.038, 4.343, 10.565], [10.186, 5.46, 11.954], [2.022, 5.938, 6.064], [6.277, 7.185, 8.082], [1.12, 7.627, 11.937], [3.202, 4.806, 6.098], [3.911, 0.792, 6.767], [8.727, 9.536, 7.279], [6.302, 3.117, 9.681], [3.847, 7.892, 7.833], [0.646, 6.373, 10.986], [3.892, 2.138, 5.809], [4.679, 3.568, 7.821], [0.535, 7.675, 8.167], [0.061, 2.708, 6.358], [7.663, 3.621, 11.851], [7.195, 4.681, 5.86], [7.486, 8.92, 6.447], [1.434, 8.998, 8.411], [0.747, 5.16, 5.347], [0.408, 6.208, 14.397], [3.81, 9.864, 5.987], [0.058, 7.009, 9.602], [7.63, 1.829, 13.678], [6.214, 8.191, 12.489], [5.64, 1.983, 12.098], [7.202, 4.192, 7.398], [10.064, 4.243, 6.009], [6.27, 5.629, 11.106], [3.514, 5.473, 10.863], [5.148, 2.332, 8.75], [7.341, 6.294, 5.799], [0.371, 0.977, 8.614], [4.235, 2.422, 11.377], [2.121, 10.523, 10.362], [2.702, 7.331, 5.475], [9.688, 4.899, 7.46], [8.979, 2.593, 8.434], [5.714, 4.137, 5.382], [1.486, 10.213, 12.89], [3.986, 3.984, 11.32], [8.274, 4.893, 9.69], [9.943, 1.676, 7.482], [3.825, 6.376, 12.169], [5.21, 1.019, 7.763], [3.106, 1.659, 12.261], [9.945, 1.526, 23.54], [8.398, 2.432, 16.465], [1.071, 5.721, 18.022], [1.196, 3.919, 21.524], [2.948, 5.337, 22.005], [1.195, 2.674, 23.112], [8.201, 7.919, 23.115], [1.731, 10.243, 15.751], [6.447, 5.338, 22.005], [8.228, 3.774, 19.439], [6.838, 2.512, 18.888], [8.338, 9.452, 19.383], [6.023, 6.86, 16.543], [4.72, 3.227, 19.266], [5.541, 9.563, 17.592], [8.207, 9.168, 21.532], [9.417, 7.274, 16.403], [1.197, 6.447, 21.725], [9.948, 10.583, 22.018], [1.199, 9.168, 21.532], [1.202, 3.939, 19.208], [6.04, 10.47, 15.337], [9.951, 9.215, 23.494], [2.947, 9.217, 23.488], [8.197, 2.672, 23.11], [2.945, 3.969, 23.48], [3.178, 6.284, 16.287], [6.397, 6.304, 18.412], [9.946, 3.968, 23.485], [4.696, 1.198, 21.721], [9.931, 2.704, 19.052], [4.828, 7.359, 19.108], [7.821, 7.592, 18.841], [2.587, 8.372, 18.482], [4.611, 9.365, 19.355], [3.008, 6.467, 18.257], [4.698, 6.451, 21.717], [2.818, 5.304, 19.875], [6.444, 3.968, 23.476], [0.967, 10.511, 17.586], [2.945, 10.585, 22.014], [6.441, 1.137, 17.253], [2.952, 6.774, 23.533], [6.442, 4.924, 19.915], [8.199, 1.195, 21.726], [9.885, 5.198, 19.89], [4.744, 1.532, 18.181], [6.457, 10.169, 19.904], [2.946, 1.528, 23.536], [9.969, 10.551, 19.932], [1.194, 1.196, 21.727], [4.694, 3.925, 21.522], [6.446, 10.586, 22.013], [5.918, 2.852, 15.933], [6.448, 6.775, 23.532], [2.802, 2.833, 19.333], [8.202, 3.919, 21.524], [8.199, 6.448, 21.721], [9.964, 1.544, 17.325], [4.711, 5.101, 15.774], [4.695, 2.674, 23.106], [4.7, 7.921, 23.111], [9.947, 6.773, 23.537], [9.948, 5.334, 22.01], [8.317, 10.708, 17.783], [1.198, 7.92, 23.116], [8.172, 5.125, 17.888], [6.449, 9.217, 23.485], [2.98, 10.419, 19.94], [4.698, 9.173, 21.529], [6.444, 1.528, 23.534], [1.205, 9.548, 19.389], [5.742, 6.312, 12.888], [2.588, 7.23, 14.178], [4.836, 1.567, 14.357], [6.13, 4.779, 14.168], [5.286, 8.661, 15.802], [4.813, 7.024, 14.487], [7.592, 3.401, 14.931], [1.683, 2.908, 15.283], [10.392, 9.023, 12.607], [0.296, 1.254, 15.429], [0.787, 3.695, 13.686], [4.766, 4.774, 17.838], [10.214, 8.203, 19.085], [3.384, 3.918, 14.929], [9.093, 8.076, 13.769], [0.968, 3.124, 17.138], [2.854, 1.284, 15.228], [0.728, 8.654, 14.877], [3.354, 9.085, 15.465], [6.543, 10.027, 10.74], [4.104, 9.823, 12.078], [9.686, 6.492, 18.247]]}, "run_times": ["melt and quench of 2 cells with the learned potential PET-MAD, 64 runs (166 atoms): 2,030 to 5,473 s each on 4 vCPUs (AMD EPYC, Intel Xeon).", "r²SCAN relaxation, 126 runs (166 atoms): 122 to 878 s each on 16 vCPUs (AMD EPYC, Intel Xeon).", "HSE06 single point, 4 runs (166 atoms): 543 to 712 s each on 16 vCPUs (AMD EPYC, Intel Xeon)."]}